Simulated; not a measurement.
{"formula": "RbSiHSe3", "space_group": "C2/m", "property": "relaxed structure and formation energy", "method": {"name": "r²SCAN+rVV10", "program": "dft"}, "notes": ["A learned potential took the relaxation's first steps, and DFT finished it. No distortion of lower symmetry was looked for, except any that an order of spins or orbitals brings, so the crystal may be unstable against one.", "The hull is built from a list of measured and predicted phases of these elements, in the same method. Most of those were relaxed by a learned potential and then loosely by DFT, which in a few left the potential's cell as it was.", "A label such as Se1 counts that element's sites, in the structure's order.", "Our list of phases has no other structure of this formula, so none was compared.", "The gap in r²SCAN+rVV10 is typically 20 to 30% too narrow, by our tests."], "structure": {"cell": {"a": 13.211, "b": 7.435, "c": 6.578, "beta": 110.47}, "sites": [["Rb", "4i", 0.1484, 0, 0.7606], ["Si", "4i", 0.4353, 0, 0.6478], ["H", "4g", 0, 0.2439, 0], ["Se", "4i", 0.3795, 0, 0.274], ["Se", "8j", 0.1157, 0.241, 0.2418]], "relaxed_in": "r²SCAN+rVV10", "before_relaxation": {"source": "a calculated one from the Alexandria database", "space_group": "C2/m", "cell": {"a": 13.676, "b": 7.604, "c": 6.844, "beta": 109.97}, "sites": [["Rb", "4i", 0.1561, 0, 0.7446], ["Si", "4i", 0.4399, 0, 0.6499], ["H", "4g", 0, 0.2518, 0], ["Se", "4i", 0.3808, 0, 0.2876], ["Se", "8j", 0.1089, 0.2455, 0.2379]]}}, "values": {"formation_energy_eV_per_atom": -0.711, "energy_above_hull_meV_per_atom": 20, "cohesive_energy_eV_per_atom": 3.39, "band_gap_eV": 2.18, "gap_is_direct": true, "least_direct_gap_eV": 2.18, "density_g_per_cm3": 3.86, "volume_Å3_per_atom": 25.22, "magnetic_order": "none", "dimensions_of_bonding": 3, "is_polar": false, "nearest_neighbours_Å": {"H–Se": 1.78, "Si–Se": 2.24, "Rb–Se": 3.67}, "neighbours": {"Rb": "11 Se at 3.67 to 3.92 Å", "Si": "4 Se (2 at 2.24, 1 at 2.31 and 1 at 2.32 Å) [SiSe₄ tetrahedron, angles 99 to 118°]", "H": "2 Se at 1.78 Å (179° apart)", "Se1": "2 Si at 2.31 and 2.32 Å (81° apart) and 3 Rb (1 at 3.68 and 2 at 3.73 Å)", "Se2": "1 H at 1.78 Å, 1 Si at 2.24 Å and 4 Rb at 3.67 to 3.92 Å"}, "shortest_distances_of_other_pairs_Å": {"Si–Si": 3.0}, "lowest_mixture_of_other_formulas": [{"formula": "Rb2Si2Se5", "space_group": "C2/c", "share_of_atoms": 0.75, "formation_energy_eV_per_atom": -0.971, "structure_is_from": "the Materials Project"}, {"formula": "H2Se", "space_group": "Pbcm", "share_of_atoms": 0.25, "formation_energy_eV_per_atom": -0.012, "structure_is_by_analogy": true}], "energy_above_that_mixture_meV_per_atom": 20}, "notes_on_the_results": {"notes": ["Through its 4 Se, Si shares an edge with 1 Si. That count leaves out Rb.", "The formation energy is relative to bcc Rb, diamond Si, H₂ molecules and trigonal Se.", "No moments survive from a start with parallel spins.", "The band gap is direct, at the zone-boundary point k = (0, 0, 0.5). Here k is in the reciprocal axes of the conventional cell."], "on_the_method": {"known_error": "On compounds with a large volume per atom in our tests, it missed measured formation enthalpies by 0.06 eV per atom and volumes by 1.7% on average. Its competing phases and elements may have used any of our builds. Put on one zero, their energies agreed within 0.13 meV per atom in nine of ten, but about one magnetic run in fifty ended in another state."}}, "run_times": {"relaxation_and_ground_state": ["The learned potential PET-MAD, first guess at the structure, which DFT may not use (12 atoms): 15 s on 4 vCPUs (Intel Xeon).", "r²SCAN+rVV10 single point (12 atoms, 30 k-points, spin-polarised): 22 s on 4 vCPUs (Intel Xeon).", "r²SCAN+rVV10 single point (12 atoms, 135 k-points): 14 s on 16 vCPUs (Intel Xeon).", "r²SCAN+rVV10 relaxation (12 atoms, 30 k-points, 7 steps): 7 s on 16 vCPUs (AMD EPYC).", "r²SCAN+rVV10 single point with band energies (12 atoms, 32 k-points, bands at 93 k-points): 11 s on 16 vCPUs (Intel Xeon).", "r²SCAN+rVV10 single point with band energies (12 atoms, 32 k-points, bands at 23 k-points): 17 s on 4 vCPUs (Intel Xeon).", "Together these used 12 vCPU-minutes."]}}